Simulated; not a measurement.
{"formula": "Pd8Al2S", "space_group": "C2/m", "property": "electric field gradients and quadrupole couplings", "method": {"name": "r²SCAN", "program": "dft", "known_error": "In our tests on 74 crystals, 83 quadrupole couplings of various elements lay typically 10% from the measured ones, and within 25% four times in five, though small ones can be far off."}, "notes": ["The gradients are for atoms at rest. Vzz is the tensor's principal value of largest size. A coupling is the size of eQVzz/h, for the isotope's tabulated quadrupole moment Q (Stone, IAEA, INDC(NDS)-0833, 2021). A site's number counts its element's sites in the structure's order."], "caution": "Some of these results are doubtful; see the notes after them.", "structure": {"cell": {"a": 14.928, "b": 4.163, "c": 5.5, "beta": 107.52}, "sites": [["Pd", "4i", 0.0989, 0, 0.4322], ["Pd", "4i", 0.1537, 0, 0.9545], ["Pd", "4i", 0.2911, 0, 0.7043], ["Pd", "4i", 0.4753, 0, 0.2302], ["Al", "4i", 0.3162, 0, 0.2858], ["S", "2a", 0, 0, 0]], "relaxed_in": "r²SCAN", "starting_structure": "a calculated one from the Alexandria database"}, "values": {"sites": {"Pd1": {"Vzz_1e21_V_per_m2": null}, "Pd2": {"Vzz_1e21_V_per_m2": null}, "Pd3": {"Vzz_1e21_V_per_m2": null}, "Pd4": {"Vzz_1e21_V_per_m2": null}, "Al": {"Vzz_1e21_V_per_m2": 0.9, "asymmetry": 0.17, "Vzz_axis": "at 52° to its shortest bond (to Pd)", "isotope": "27Al", "quadrupole_coupling_size_MHz": 3.2, "highest_NQR_line_MHz": 0.955}, "S": {"Vzz_1e21_V_per_m2": -0.97, "asymmetry": 0.27, "isotope": "33S", "quadrupole_coupling_size_MHz": 1.64, "highest_NQR_line_MHz": 0.828}}}, "ground_state": {"method": "r²SCAN", "program": "dft", "energy_above_hull_meV_per_atom": 32, "magnetic_order": "none"}, "notes_on_the_results": {"notes": ["In 10²¹ V/m², Vzz comes out as −3.4 (asymmetry 0.51) at Pd1, +2.12 (asymmetry 0.43) at Pd2, +2.16 (asymmetry 0.60) at Pd3 and +5.23 (asymmetry 0.68) at Pd4. That isn't given as a value, since it's what is left of large parts that cancel, on which our codes have disagreed.", "By Löwdin's projections, Al's p orbital along the axis of Vzz holds 0.69 electrons, and the two across it 0.72 each on average. These counts move charge from anions to cations, so they compare only between sites with like neighbours, and to about 0.03 electron. In our tests an imbalance of under 0.2 electron followed the gradient poorly.", "At S, a coarser mesh of k-points may change the gradient by up to a quarter, or by 0.04 × 10²¹ V/m² where it is small."]}, "run_times": {"this_property": ["r²SCAN single point with electric field gradients, 2 runs (11 atoms): 12 s (576 k-points) and 26 s (1,296 k-points) on 16 vCPUs (AMD EPYC).", "r²SCAN single point (11 atoms, 576 k-points): 24 s on 16 vCPUs (AMD EPYC).", "Together these used 17 vCPU-minutes."]}}